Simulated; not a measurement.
{"guest": "S", "face": "IrAl(110)", "about": "S in place of Ir, from the face inwards. That bears on whether it gathers at the face of a growing film of IrAl, or is buried in it. The face was cut from the crystal with a = 3.01 Å, with Al and Ir outermost.", "method": "Plane-wave PAW DFT in VASP 6.6.1, with its usual datasets at 450 eV. rev-vdW-DF2 made the structures, from the proposals of the learned potential PET-MAD. RPBE, BEEF-vdW and r²SCAN+rVV10 are single points on those, with all lengths scaled to each one's own lattice. The face is an ideal one, in a small cell with no other defect, and energies are electronic unless they say otherwise. The slab is Al24Ir24, 10.8 Å thick with its lowest 16 atoms held, in a cell of 0.51 nm² by 24.1 Å. Its k-mesh is 3×3 for structures and 5×5 for energies, which are extrapolated from a Gaussian smearing of 0.2 eV, and have a dipole correction. The slab's runs have no spin, and each state was tested for a magnet from one start in rev-vdW-DF2. Against rev-vdW-DF2's, lengths are +0.8% in RPBE, +0.5% in BEEF-vdW, -0.5% in r²SCAN+rVV10. The guest is counted from H2S less H2, in the gas, and the atom that it replaces from solid Ir, which needn't be in equilibrium with this compound.", "search": "One Ir atom was replaced in each of 3 of its planes. At each site, PET-MAD relaxed 32 starts up to 1.5 Å off the site, and DFT the lowest one or two that stayed within 2.4 Å of it and left the other atoms on theirs. Any structure in which whole planes of the film had slid was set aside, even if lower, since these values are for the unfaulted film. The guest may be lower between the atoms, on top of the face, or where a neighbour has filled the site, none of which is sought here, and nor is any barrier.", "known_errors": ["Our check against measurements, mostly quoted ones, had only lone atoms in pure metals, with no halogen and only two on a lattice site. It added the interstitials' zero-point energies. For the deepest H's energy against the enthalpy of solution in the bulk, in 14 cases (H), rev-vdW-DF2 was off by a mean 0.11 eV (24% of their mean size), and by 21% in the changes between them, which met our mark. The first figure is 42% in RPBE, 52% in BEEF-vdW and 23% in r²SCAN+rVV10. For the face's state against the deepest, beside the enthalpy of segregation, in 15 cases (C, S, Si and H), rev-vdW-DF2 was off by a mean 0.29 eV (23% of their mean size), and by 56% in the changes between them, which missed our mark. The first figure is 25% in RPBE, 25% in BEEF-vdW and 30% in r²SCAN+rVV10. Those on a lattice site were off by 0.70 eV (50%) and 0.75 eV (79%), against measurements that we had marked beforehand as weak.", "In random samples, the differences between a case's states and tops moved by a mean 0.01 eV (1% of their mean size) and at most 0.10 eV, in 174 cases, with two more k-points each way in rev-vdW-DF2. Lone atoms' formation energies then moved by a mean 0.01 eV (1% of their mean size) and at most 0.14 eV, in 171 cases. The Bader charges' grid wasn't tested.", "Our DFT code, a second code with its own datasets, differed on the energies between states and tops by a mean 0.02 eV (1% of their mean size) and at most 0.14 eV, in 122 cases, and in r²SCAN+rVV10 by a mean 0.02 eV (1% of their mean size) and at most 0.15 eV, in 122 cases. It didn't repeat the formation energies.", "On lattice sites, a larger slab moved those differences in rev-vdW-DF2 by a mean 0.11 eV (13% of their mean size) and at most 0.53 eV, in 18 cases, and the formation energies by a mean 0.09 eV (5% of their mean size) and at most 0.59 eV, in 20 cases.", "Between the atoms, a larger slab moved those differences in rev-vdW-DF2 by a mean 0.08 eV (4% of their mean size) and at most 0.37 eV, in 9 cases, and the formation energies by a mean 0.05 eV (4% of their mean size) and at most 0.20 eV, in 9 cases.", "With three times the starts, on the same potential, 1 of 119 states and 1 of 15 tops were new or over 0.05 eV lower."], "sites": [{"site_under_the_outermost_atoms_Å": 0.3, "the_guest_lies": "beside or over the vacancy, rather than in it", "formation_energy_eV": {"rev-vdW-DF2": -0.1, "RPBE": 0.44, "BEEF-vdW": 0.21, "r²SCAN+rVV10": 0.08, "range": "0.54 eV, 260% of their mean size", "signs": "differ"}, "energy_over_that_at_4.4_Å_eV": {"rev-vdW-DF2": -3.62, "RPBE": -3.68, "BEEF-vdW": -3.68, "r²SCAN+rVV10": -4.17, "range": "0.55 eV, 15% of their mean size", "signs": "agree"}, "in_rev-vdW-DF2": {"move_off_the_site_Å": 1.86, "height_over_the_clean_face's_outermost_atoms_Å": 1.2, "nearest_neighbours_Å": {"Ir": [2.38], "Al": [2.46, 2.48]}, "bader_charge_e": -1.02, "largest_move_of_a_film_atom_Å": 0.18, "it_and_its_neighbours_Å": "S 0.00 0.00 1.20; Ir -1.55 1.12 -0.22; Al -1.44 -1.57 -0.04; Al 1.01 1.90 -0.04"}}, {"site_under_the_outermost_atoms_Å": 2.3, "the_guest_lies": "beside or over the vacancy, rather than in it", "formation_energy_eV": {"rev-vdW-DF2": 2.47, "RPBE": 3.14, "BEEF-vdW": 2.92, "r²SCAN+rVV10": 3.05, "range": "0.67 eV, 23% of their mean size", "signs": "agree"}, "energy_over_that_at_4.4_Å_eV": {"rev-vdW-DF2": -1.05, "RPBE": -0.98, "BEEF-vdW": -0.97, "r²SCAN+rVV10": -1.21, "range": "0.24 eV, 23% of their mean size", "signs": "agree"}, "in_rev-vdW-DF2": {"move_off_the_site_Å": 1.0, "height_over_the_clean_face's_outermost_atoms_Å": -1.52, "nearest_neighbours_Å": {"Al": [2.39, 2.54, 2.54, 2.74], "Ir": [2.48, 2.48, 2.51]}, "bader_charge_e": -0.99, "largest_move_of_a_film_atom_Å": 0.61, "it_and_its_neighbours_Å": "S 0.00 0.00 -1.52; Al 1.01 -0.71 0.53; Ir -1.58 -1.43 -0.24; Ir 0.82 1.97 -0.24; Ir 1.96 -1.39 -2.25; Al 2.06 1.26 -2.30; Al -0.50 -2.36 -2.30; Al -1.77 1.25 0.15"}}, {"site_under_the_outermost_atoms_Å": 4.4, "the_guest_lies": "in the site", "formation_energy_eV": {"rev-vdW-DF2": 3.52, "RPBE": 4.12, "BEEF-vdW": 3.89, "r²SCAN+rVV10": 4.26, "range": "0.74 eV, 19% of their mean size", "signs": "agree"}, "in_rev-vdW-DF2": {"move_off_the_site_Å": 0.56, "height_over_the_clean_face's_outermost_atoms_Å": -3.87, "nearest_neighbours_Å": {"Al": [2.39, 2.42, 2.65, 2.65, 2.69, 2.69], "Ir": [2.6, 2.6]}, "bader_charge_e": -1.13, "largest_move_of_a_film_atom_Å": 0.21, "it_and_its_neighbours_Å": "S 0.00 0.00 -3.87; Al 1.28 -0.91 -2.07; Al -1.35 0.95 -2.10; Ir 1.17 1.73 -2.33; Ir -1.24 -1.69 -2.33; Al 2.43 0.91 -4.42; Al -0.05 -2.60 -4.42; Al -0.04 2.63 -4.42; Al -2.50 -0.84 -4.41"}}], "doubts": ["Some of these results are doubtful; see the notes after them."], "notes_on_the_results": {"doubts": ["The state at 0.3 Å isn't the lowest that was found. A structure with the guest over 2.4 Å from the site lies 0.37 eV lower, in rev-vdW-DF2 on the structures' mesh, and such structures weren't sought for themselves.", "The state at 2.3 Å isn't the lowest that was found. A structure with the guest over 2.4 Å from the site lies 2.24 eV lower, in rev-vdW-DF2 on the structures' mesh, and such structures weren't sought for themselves."]}, "run_times": ["rev-vdW-DF2 single points on a crystal at several volumes in VASP, 2 runs (1 to 2 atoms): 359 to 395 s each on 16 vCPUs (AMD EPYC).", "RPBE single points on a crystal at several volumes in VASP, 2 runs (1 to 2 atoms): 24 to 35 s each on 16 vCPUs (AMD EPYC).", "BEEF-vdW single points on a crystal at several volumes in VASP, 2 runs (1 to 2 atoms): 226 to 438 s each on 16 vCPUs (AMD EPYC, Intel Xeon).", "r²SCAN+rVV10 single points on a crystal at several volumes in VASP, 2 runs (1 to 2 atoms): 80 to 107 s each on 16 vCPUs (AMD EPYC).", "a search with the learned potential PET-MAD, 4 runs (48 atoms): 47 to 78 s each on 16 vCPUs (AMD EPYC).", "rev-vdW-DF2 relaxation of a slab in VASP, with the learned potential PET-MAD choosing the steps, 7 runs (48 atoms): 220 to 688 s each on 16 vCPUs (AMD EPYC, Intel Xeon).", "rev-vdW-DF2 single point on a slab in VASP, with Bader's charges by critic2, 4 runs (48 atoms): 273 to 340 s each on 16 vCPUs (AMD EPYC, Intel Xeon).", "RPBE, BEEF-vdW and r²SCAN+rVV10 single points on a slab in VASP, 4 runs (48 atoms): 1,530 to 2,516 s each on 16 vCPUs (AMD EPYC).", "rev-vdW-DF2 test for spin in VASP, 4 runs (48 atoms): 476 to 828 s each on 16 vCPUs (AMD EPYC, Intel Xeon).", "rev-vdW-DF2 relaxation of a molecule, and its single points in four functionals, in VASP, 2 runs (2 to 3 atoms): 132 to 206 s each on 16 vCPUs (AMD EPYC)."]}